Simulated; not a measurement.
{"formula": "PtSi", "space_group": "P4/nmm", "property": "surface energy and work function", "of": {"face": "(1 1 0)", "termination": "PtSi, with PtSi at 2.43 Å beneath it as cut"}, "method": {"name": "r²SCAN on a slab", "program": "dft", "known_error": "In our r²SCAN tests, work functions were 0.2 eV too low on average and up to 0.7 (37 faces of 16 crystals), and five elements' mean surface energies within 21% of measurement; compounds' are untested."}, "notes": ["The surface stress is rough: in our test on one face of a metal, it went from 0.8 to 1.9 N/m with the mesh and the thickness.", "The cut breaks 16.7 Pt–Si (2.54 Å) and 8.4 Pt–Pt (3.00 Å) bonds per nm², for the two new faces together.", "The slab is bare and stoichiometric. A learned potential (PET-OMat) chose its cut and starting positions, from which r²SCAN relaxed it. A reconstruction may have been missed, and no other thickness was tried.", "The values leave out spin–orbit coupling."], "values": {"surface_energy_J_per_m2": 0.73, "work_function_eV": 4.9, "tensile_surface_stress_averaged_over_directions_N_per_m": 4.0, "outer_atoms_move_out_from_slab_middle_A": {"Pt": 0.03, "Si": 0.01}}, "measured": ["Measured on PtSi (Pnma): work function 4.97 eV.", "Measured on PtSi (Pnma): work function 5.4 eV (300 K)."], "structure": {"origin_choice": 2, "cell": {"a": 3.43, "c": 4.937}, "sites": [["Pt", "2c", 0.25, 0.25, 0.1783], ["Si", "2c", 0.25, 0.25, 0.6674]], "relaxed_in": "r²SCAN", "starting_structure": "a calculated one from the Alexandria database", "slab": {"atoms": 24, "thickness_A": 14.6, "surface_cell": {"a": 4.85, "b": 4.94, "gamma": 90.0}}}, "ground_state": {"method": "r²SCAN", "program": "dft", "energy_above_hull_meV_per_atom": 71, "magnetic_order": "none"}, "notes_on_the_results": {"notes": ["The remaining notes are on the crystal's structure and ground state.", "The crystal lies 71 meV per atom above another structure of this formula, a measured one (COD 2106969) in space group Pnma."]}, "run_times": {"this_property": ["The learned potential PET-OMat, first guess at the structure, which DFT may not use (4 atoms): 12 s on 4 vCPUs (AMD EPYC).", "The learned potential PET-OMat, screening and relaxations of candidate slabs, 3 runs (at most 112 atoms): from 42 s (1 face) to 1.8 min (13 faces) on 16 vCPUs (AMD EPYC), summing to 3.2 min.", "r²SCAN relaxation in a fixed cell, 4 runs (cell with vacuum): from 21 s (20 atoms, 88 k-points, 5 steps) to 78 s (40 atoms, 48 k-points, 8 steps) on 16 vCPUs (AMD EPYC), summing to 2.5 min.", "r²SCAN single point, 5 runs: from 11 s (8 atoms, 1,672 k-points) to 65 s (40 atoms, 88 k-points, cell with vacuum) on 16 vCPUs (AMD EPYC), summing to 2.5 min.", "r²SCAN single point, 3 runs: from 18 s (4 atoms, 3,344 k-points) to 32 s (4 atoms, 3,564 k-points) on 4 vCPUs (AMD EPYC), summing to 70 s.", "Together these used 2.3 vCPU-hours.", "These runs were for 4 cuts of its faces together."]}}